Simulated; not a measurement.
{"formula": "Na3ScCl6", "space_group": "P2_1/c", "property": "electronic permittivity and Born charges", "method": {"name": "HSE06 perturbation theory, with the ions held, on the structure from r²SCAN", "program": "dft", "known_error": "In our tests of HSE06 on 19 crystals without moments, the electronic permittivity was typically 2% from the measured one, and at worst 35% too low."}, "notes": ["The indices and the reflectance, at normal incidence, hold well below the gap and above the vibrations, and the polarisability is by Clausius and Mossotti's relation. A single permittivity is a mean over directions, and the single index and the reflectance follow from the mean electronic permittivity. The principal indices are listed lowest first, and the birefringence is their spread.", "Tensors have x along a and y in the plane of a and b, and a Born tensor is that of the atom at its site's listed position, with a row for each direction of the field. An element's sites are numbered in the structure's order.", "The structure's stability wasn't tested in HSE06.", "The remaining notes are on the crystal's structure and ground state.", "The gap of a halide in r²SCAN is typically 25 to 35% too narrow, by our tests."], "structure": {"cell": {"a": 6.653, "b": 7.142, "c": 11.884, "beta": 123.66}, "sites": [["Na", "2a", 0, 0, 0], ["Na", "4e", 0.2127, 0.086, 0.7455], ["Sc", "2d", 0.5, 0, 0.5], ["Cl", "4e", 0.1306, 0.1774, 0.4354], ["Cl", "4e", 0.2601, 0.7036, 0.4255], ["Cl", "4e", 0.4037, 0.0531, 0.2665]], "relaxed_in": "r²SCAN", "starting_structure": "a calculated one from the Materials Project"}, "values": {"electronic_permittivity": 2.72, "refractive_index": 1.65, "principal_refractive_indices": [1.644, 1.649, 1.655], "birefringence": 0.011, "reflectance_below_the_gap": 0.06, "electronic_polarisability_Å3_per_formula_unit": 20.4, "electronic_permittivity_tensor": [[2.71, 0, 0.02], [0, 2.72, 0], [0.02, 0, 2.73]], "born_charges_e": [{"site": "Na1", "mean": 1.22, "tensor": [[1.19, 0.09, -0.12], [-0.08, 1.25, 0.01], [0.11, 0.06, 1.21]]}, {"site": "Na2", "mean": 1.18, "tensor": [[1.17, 0.01, 0.06], [0.05, 1.2, 0.04], [-0.02, 0.11, 1.17]]}, {"site": "Sc", "mean": 3.4, "tensor": [[3.41, 0.08, 0.1], [-0.02, 3.42, -0.06], [0.04, 0.04, 3.38]]}, {"site": "Cl1", "mean": -1.16, "tensor": [[-1.46, 0.43, -0.17], [0.44, -1.14, 0.13], [-0.17, 0.09, -0.87]]}, {"site": "Cl2", "mean": -1.18, "tensor": [[-1.04, -0.41, -0.17], [-0.41, -1.6, -0.3], [-0.18, -0.3, -0.9]]}, {"site": "Cl3", "mean": -1.15, "tensor": [[-0.97, 0.02, 0.29], [0.06, -0.8, 0.16], [0.3, 0.14, -1.69]]}]}, "ground_state": {"method": "r²SCAN", "program": "dft", "energy_above_hull_meV_per_atom": 0, "magnetic_order": "none"}, "run_times": {"this_property": ["HSE06 single point (20 atoms, 8 k-points): 16 s on 16 vCPUs (AMD EPYC).", "HSE06 DFPT permittivity and Born charges with their ground state (20 atoms, 8 k-points, further k-points of its own for the field's response): 78 s on 16 vCPUs (AMD EPYC).", "Together these used 25 vCPU-minutes."]}}